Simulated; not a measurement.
{"formula": "MgAl2O4", "space_group": "Cmcm", "property": "dielectric response", "method": {"name": "r²SCAN perturbation theory, at 0 K", "program": "dft", "known_error": "In our tests against measurements, in r²SCAN, electronic permittivities of main-group and closed-shell compounds were typically 4% too high (65 crystals), and static ones under 20 were 4% off (85, mostly measured at room temperature)."}, "notes": ["The indices and the reflectance, at normal incidence, hold well below the gap and above the vibrations, and the polarisability is by Clausius and Mossotti's relation. A single permittivity is a mean over directions, and the single index and the reflectance follow from the mean electronic permittivity. The principal indices are listed lowest first, and the birefringence is their spread.", "Tensors have x along a and y in the plane of a and b, and a Born tensor is that of the atom at its site's listed position, with a row for each direction of the field. An element's sites are numbered in the structure's order.", "The listed frequencies are harmonic, at Γ and transverse, with each degenerate set given once. Stability away from Γ wasn't calculated.", "The remaining notes are on the crystal's structure and ground state.", "The gap in r²SCAN is typically 20 to 30% too narrow, by our tests."], "structure": {"cell": {"a": 2.775, "b": 9.17, "c": 9.372}, "sites": [["Mg", "4c", 0, 0.1112, 0.25], ["Al", "8f", 0, 0.3656, 0.0731], ["O", "4a", 0, 0, 0], ["O", "4c", 0, 0.4518, 0.25], ["O", "8f", 0, 0.2698, 0.6101]], "relaxed_in": "r²SCAN", "starting_structure": "a calculated one from the Open Quantum Materials Database"}, "values": {"static_permittivity": 14.1, "electronic_permittivity": 3.09, "ionic_permittivity": 11.0, "refractive_index": 1.76, "principal_refractive_indices": [1.744, 1.76, 1.768], "birefringence": 0.024, "reflectance_below_the_gap": 0.075, "electronic_polarisability_Å3_per_formula_unit": 5.84, "static_permittivity_tensor": [[12.4, 0, 0], [0, 11.5, 0], [0, 0, 18.5]], "electronic_permittivity_tensor": [[3.13, 0, 0], [0, 3.1, 0], [0, 0, 3.04]], "born_charges_e": [{"site": "Mg", "mean": 2.17, "tensor": [[2.07, 0, 0], [0, 2.16, 0], [0, 0, 2.27]]}, {"site": "Al", "mean": 2.92, "tensor": [[3.06, 0, 0], [0, 2.93, 0.07], [0, 0.1, 2.78]]}, {"site": "O1", "mean": -2.13, "tensor": [[-2.35, 0, 0], [0, -2.24, 0.31], [0, 0.29, -1.79]]}, {"site": "O2", "mean": -1.94, "tensor": [[-1.68, 0, 0], [0, -1.83, 0], [0, 0, -2.32]]}, {"site": "O3", "mean": -1.97, "tensor": [[-2.08, 0, 0], [0, -1.98, 0.03], [0, -0.04, -1.86]]}], "infrared_active_frequencies_cm-1": [144, 229, 252, 297, 350, 363, 404, 433, 456, 459, 463, 475, 542, 577, 640, 676, 714, 793], "permittivity_that_each_adds": [2.42, 0.0, 1.68, 0.64, 0.36, 1.56, 0.01, 0.0, 0.0, 1.54, 1.25, 0.4, 0.91, 0.13, 0.04, 0.01, 0.08, 0.0], "other_optical_frequencies_cm-1": [118, 194, 252, 274, 278, 286, 359, 371, 444, 448, 448, 490, 498, 517, 527, 581, 606, 633, 654, 698, 806], "highest_polar_longitudinal_frequency_cm-1": 872}, "measured": ["Measured on MgAl2O4 (Fd-3m): electronic permittivity 2.77 (300 K, infrared reflectance).", "Measured on MgAl2O4 (Fd-3m): electronic permittivity 2.95 (square of refractive index, labelled sodium D line).", "Measured on MgAl2O4 (cubic spinel, Fd-3m): highest zone-centre phonon 768 cm⁻¹ (single crystal, confocal Raman).", "Measured on MgAl2O4 (cubic spinel, Fd-3m): highest zone-centre phonon 782 cm⁻¹ (single crystal, Raman spectroscopy).", "Measured on MgAl2O4 (spinel, Fd-3m): refractive index 1.718 (isotropic).", "Measured on MgAl2O4 (spinel, Fd-3m): refractive index 1.71 (at 589 nm, natural gem).", "Measured on MgAl2O4 (spinel, Fd-3m): refractive index 1.715 (typical value, natural gem).", "Measured on MgAl2O4 (spinel, Fd-3m): static permittivity 8.4 (single crystal, 100 Hz to 100 kHz).", "Measured on MgAl2O4 (spinel, Fd-3m): static permittivity 8.3 (single crystal, 298 K).", "Measured on MgAl2O4 (spinel, Fd-3m): static permittivity 8.4 (single crystal, 298 K, at 1 MHz)."], "ground_state": {"method": "r²SCAN", "program": "dft", "energy_above_hull_meV_per_atom": 96, "magnetic_order": "none"}, "notes_on_the_results": {"notes": ["Of the 11.0 that the ions add to the mean permittivity, 2.42 comes from the vibration at 144 cm⁻¹ (kinetic energy 49% O, 26% Mg and 25% Al), 1.68 from that at 252 cm⁻¹ (46% Mg, 35% O and 19% Al) and 1.56 from that at 363 cm⁻¹ (83% O). The polar vibrations' mean frequency, weighted by what each adds and taken over inverse squares, is 245 cm⁻¹.", "The lowest optical vibration's kinetic energy is 58% Al and 42% O, and the highest one's 74% O and 20% Al.", "The structure's symmetry forbids piezoelectricity.", "The remaining notes are on the crystal's structure and ground state.", "The crystal lies 96 meV per atom above another structure of this formula, a measured one (COD 9005807) in space group Fd-3m."]}, "run_times": {"this_property": ["r²SCAN DFPT Γ-point phonons, permittivity and Born charges with their ground state (14 atoms, 80 k-points, 320-point k-mesh for the field's response in a reduced basis): 3.0 min on 16 vCPUs (Intel Xeon)."]}}